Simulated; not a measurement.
{"formula": "BaCaAg4In2", "space_group": "R-3m", "property": "relaxed structure and formation energy", "method": {"name": "r²SCAN", "program": "dft", "known_error": "On alloys and other crystals with few anions or none in our tests, it missed measured formation enthalpies by 0.05 eV per atom and volumes by 1.5% on average. Its competing phases and elements may have used any of our builds. Put on one zero, their energies agreed within 0.13 meV per atom in nine of ten, but about one magnetic run in fifty ended in another state."}, "notes": ["A learned potential took the relaxation's first steps, and DFT finished it. No distortion of lower symmetry was looked for, except any that an order of spins or orbitals brings, so the crystal may be unstable against one.", "The hull is built from a list of measured and predicted phases of these elements, in the same method. Most of those were relaxed by a learned potential and then loosely by DFT, which in a few left the potential's cell as it was.", "In our tests the cohesive energies of 22 transition metals missed by 0.4 eV per atom on average, and a compound carries its elements' errors in proportion.", "The states at the Fermi level are averaged over about 0.1 eV.", "A label such as Ag1 counts that element's sites, in the structure's order.", "The formation energy is relative to bcc Ba, fcc Ca, fcc Ag and tetragonal In.", "Our list of phases has no other structure of this formula, so none was compared."], "structure": {"cell": {"a": 4.807, "c": 31.232}, "sites": [["Ba", "3a", 0, 0, 0], ["Ca", "3b", 0, 0, 0.5], ["Ag", "6c", 0, 0, 0.1104], ["Ag", "6c", 0, 0, 0.405], ["In", "6c", 0, 0, 0.2413]], "relaxed_in": "r²SCAN", "before_relaxation": {"source": "a calculated one from the Alexandria database", "space_group": "R-3m", "cell": {"a": 4.903, "c": 29.904}, "sites": [["Ba", "3a", 0, 0, 0], ["Ca", "3b", 0, 0, 0.5], ["Ag", "6c", 0, 0, 0.117], ["Ag", "6c", 0, 0, 0.402], ["In", "6c", 0, 0, 0.2377]]}}, "values": {"formation_energy_eV_per_atom": -0.291, "energy_above_hull_meV_per_atom": 77, "cohesive_energy_eV_per_atom": 2.84, "band_gap_eV": 0.0, "states_at_fermi_level_per_eV_per_atom": 0.58, "unenhanced_sommerfeld_coefficient_mJ_per_K2_per_mol_of_atoms": 1.36, "density_g_per_cm3": 6.68, "volume_Å3_per_atom": 26.04, "magnetic_order": "none", "dimensions_of_bonding": 3, "is_polar": false, "nearest_neighbours_Å": {"Ag–In": 2.83, "Ca–Ag": 2.97, "Ba–Ag": 3.45}, "neighbours": {"Ba": "8 Ag (2 at 3.45 and 6 at 3.57 Å) and 6 In at 3.99 Å", "Ca": "8 Ag (2 at 2.97 and 6 at 3.28 Å) and 6 In at 3.62 Å", "Ag1": "3 In at 2.83 Å, 3 Ag at 3.03 Å, 3 Ca at 3.28 Å and 1 Ba at 3.45 Å", "Ag2": "3 In at 2.85 Å, 1 Ca at 2.97 Å, 3 Ag at 3.03 Å and 3 Ba at 3.57 Å", "In": "6 Ag (3 at 2.83 and 3 at 2.85 Å), 3 Ca at 3.62 Å and 3 Ba at 3.99 Å"}, "lowest_mixture_of_other_formulas": [{"formula": "Ca2Ag7", "space_group": "Cmcm", "share_of_atoms": 0.562, "formation_energy_eV_per_atom": -0.218, "structure_is_from": "the Materials Project"}, {"formula": "BaIn2", "space_group": "Imma", "share_of_atoms": 0.375, "formation_energy_eV_per_atom": -0.655, "structure_is_from": "the Materials Project"}, {"formula": "Ag", "share_of_atoms": 0.062}], "energy_above_that_mixture_meV_per_atom": 77}, "notes_on_the_results": {"notes": ["No lower state came from starting with parallel spins."]}, "run_times": {"relaxation_and_ground_state": ["The learned potential PET-MAD, first guess at the structure, which DFT may not use (8 atoms): 17 s on 4 vCPUs (AMD EPYC).", "r²SCAN single point, 5 runs (8 atoms): from 8 s (200 k-points, light settings) to 20 s (200 k-points, spin-polarised, light settings) on 4 vCPUs (AMD EPYC), summing to 76 s.", "r²SCAN relaxation, 2 runs (8 atoms): 14 s (512 k-points, 5 steps) and 17 s (242 k-points, 8 steps) on 16 vCPUs (AMD EPYC).", "r²SCAN single point with band energies (8 atoms, 256 k-points, bands at 150 k-points): 10 s on 16 vCPUs (AMD EPYC).", "Together these used 17 vCPU-minutes."]}}